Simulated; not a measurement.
{"formula": "SrWO2N", "space_group": "P1", "property": "relaxed structure and formation energy", "method": {"name": "r²SCAN", "program": "dft", "known_error": "On oxides and halides in our tests, it missed measured formation enthalpies by 0.07 eV per atom and volumes by 1% on average. Its competing phases and elements may have used any of our builds. Put on one zero, their energies agreed within 0.13 meV per atom in nine of ten, but about one magnetic run in fifty ended in another state."}, "notes": ["A learned potential took the relaxation's first steps, and DFT finished it. No distortion of lower symmetry was looked for, except any that an order of spins or orbitals brings, so the crystal may be unstable against one.", "The values with spin–orbit coupling rest on a further run, with no atom moved. All the others leave it out.", "The hull is built from a list of measured and predicted phases of these elements, in the same method. Most of those were relaxed by a learned potential and then loosely by DFT, which in a few left the potential's cell as it was.", "In our tests the cohesive energies of 22 transition metals missed by 0.4 eV per atom on average, and a compound carries its elements' errors in proportion.", "The states at the Fermi level are averaged over about 0.1 eV.", "A label such as Sr1 counts that element's sites, in the structure's order.", "The formation energy is relative to fcc Sr (ferromagnetic in r²SCAN, unlike the real metal; the moments lower that metal by about 8 meV per Sr atom), bcc W, O₂ molecules and N₂ molecules."], "structure": {"cell": {"a": 5.631, "b": 8.879, "c": 8.905, "alpha": 66.46, "beta": 71.57, "gamma": 71.57}, "sites": [["Sr", "1a", 0, 0, 0], ["Sr", "1a", 0.1541, 0.5093, 0.1663], ["Sr", "1a", 0.3224, 0.0018, 0.3361], ["Sr", "1a", 0.4928, 0.503, 0.5035], ["Sr", "1a", 0.6515, 0.9992, 0.6735], ["Sr", "1a", 0.8164, 0.5077, 0.8356], ["W", "1a", 0.0868, 0.2577, 0.5753], ["W", "1a", 0.2289, 0.7538, 0.7433], ["W", "1a", 0.4147, 0.2503, 0.9316], ["W", "1a", 0.5709, 0.7406, 0.1045], ["W", "1a", 0.7213, 0.262, 0.2521], ["W", "1a", 0.9169, 0.757, 0.4067], ["O", "1a", 0.0817, 0.249, 0.0884], ["O", "1a", 0.1553, 0.0036, 0.673], ["O", "1a", 0.2132, 0.2596, 0.7585], ["O", "1a", 0.3201, 0.5037, 0.8396], ["O", "1a", 0.4148, 0.7555, 0.9115], ["O", "1a", 0.4844, 0.0086, 0.9903], ["O", "1a", 0.5675, 0.7528, 0.5903], ["O", "1a", 0.7219, 0.2568, 0.746], ["O", "1a", 0.8227, 0.0034, 0.3434], ["O", "1a", 0.91, 0.2514, 0.4219], ["O", "1a", 0.9151, 0.7558, 0.9188], ["O", "1a", 0.9814, 0.5021, 0.5032], ["N", "1a", 0.0738, 0.7518, 0.5899], ["N", "1a", 0.2376, 0.7531, 0.2518], ["N", "1a", 0.4015, 0.256, 0.4227], ["N", "1a", 0.5757, 0.2499, 0.0836], ["N", "1a", 0.6566, 0.5031, 0.1705], ["N", "1a", 0.7363, 0.7584, 0.252]], "relaxed_in": "r²SCAN", "before_relaxation": {"source": "a calculated one from the Open Quantum Materials Database", "space_group": "P1", "cell": {"a": 5.646, "b": 8.904, "c": 8.927, "alpha": 66.46, "beta": 71.57, "gamma": 71.57}, "sites": [["Sr", "1a", 0, 0, 0], ["Sr", "1a", 0.1545, 0.5105, 0.1654], ["Sr", "1a", 0.3237, 0.0018, 0.3347], ["Sr", "1a", 0.4928, 0.5044, 0.5015], ["Sr", "1a", 0.6519, 0.9994, 0.6726], ["Sr", "1a", 0.8163, 0.5088, 0.835], ["W", "1a", 0.0859, 0.258, 0.575], ["W", "1a", 0.2297, 0.7545, 0.7426], ["W", "1a", 0.4139, 0.2516, 0.9296], ["W", "1a", 0.5713, 0.7421, 0.1028], ["W", "1a", 0.7221, 0.2624, 0.251], ["W", "1a", 0.917, 0.7574, 0.407], ["O", "1a", 0.0804, 0.2502, 0.0877], ["O", "1a", 0.1553, 0.0046, 0.6716], ["O", "1a", 0.2143, 0.2602, 0.758], ["O", "1a", 0.3204, 0.5045, 0.8384], ["O", "1a", 0.4152, 0.7563, 0.9104], ["O", "1a", 0.4847, 0.0083, 0.9901], ["O", "1a", 0.569, 0.7536, 0.5884], ["O", "1a", 0.7234, 0.2574, 0.7444], ["O", "1a", 0.8231, 0.0045, 0.342], ["O", "1a", 0.9097, 0.2521, 0.4205], ["O", "1a", 0.914, 0.7566, 0.9184], ["O", "1a", 0.9817, 0.5031, 0.5019], ["N", "1a", 0.0729, 0.7524, 0.5883], ["N", "1a", 0.2382, 0.7539, 0.2507], ["N", "1a", 0.4024, 0.2563, 0.4215], ["N", "1a", 0.5763, 0.2508, 0.0829], ["N", "1a", 0.657, 0.5038, 0.1695], ["N", "1a", 0.7367, 0.7592, 0.2509]]}}, "values": {"formation_energy_eV_per_atom": -2.197, "energy_above_hull_meV_per_atom": 12, "cohesive_energy_eV_per_atom": 6.24, "band_gap_eV": 0.0, "states_at_fermi_level_per_eV_per_atom": 0.15, "unenhanced_sommerfeld_coefficient_mJ_per_K2_per_mol_of_atoms": 0.36, "density_g_per_cm3": 8.37, "volume_Å3_per_atom": 12.6, "magnetic_order": "none", "formation_energy_with_spin_orbit_eV_per_atom": -2.187, "band_gap_with_spin_orbit_eV": 0.0, "states_at_fermi_level_with_spin_orbit_per_eV_per_atom": 0.17, "dimensions_of_bonding": 3, "is_polar": true, "nearest_neighbours_Å": {"W–N": 1.85, "W–O": 1.93, "Sr–O": 2.7}, "neighbours": {"Sr1 and Sr6": "9 O at 2.73 to 2.94 Å and 3 N at 2.78 to 2.83 Å [SrO₉N₃ cuboctahedron]", "Sr2": "6 O at 2.76 to 2.86 Å and 6 N at 2.77 to 2.88 Å [SrO₆N₆ cuboctahedron]", "Sr3 and Sr4": "7 O at 2.70 to 2.90 Å and 5 N at 2.77 to 2.85 Å [SrO₇N₅ cuboctahedron]", "Sr5": "10 O at 2.70 to 2.94 Å and 2 N at 2.81 and 2.84 Å [SrO₁₀N₂ cuboctahedron]", "W1, W2 and W3": "1 N at 1.85 to 1.86 Å and 5 O at 1.93 to 2.15 Å [WNO₅ octahedron, uneven bonds, angles 84 to 96°]", "W4": "3 N (1 at 1.89, 1 at 1.91 and 1 at 1.92 Å) and 3 O (2 at 2.11 and 1 at 2.14 Å) [WN₃O₃ octahedron, angles 81 to 96°]", "W5 and W6": "3 N at 1.89 to 2.07 Å and 3 O at 1.96 to 2.12 Å [WN₃O₃ octahedron, angles 85 to 94°]", "O1, O2, O3, O4, O5, O6, O7, O8, O9, O10, O11 and O12": "2 W at 1.93 to 2.15 Å (168 to 179° apart) and 4 Sr at 2.70 to 2.94 Å", "N1, N2, N3, N4, N5 and N6": "2 W at 1.85 to 2.07 Å (175 to 177° apart) and 4 Sr at 2.77 to 2.88 Å"}, "shortest_distances_of_other_pairs_Å": {"Sr–W": 3.3, "W–W": 3.8, "Sr–Sr": 3.89}, "lowest_mixture_of_other_formulas": [{"formula": "Sr2W2O3N3", "space_group": "R-3m", "share_of_atoms": 0.667, "formation_energy_eV_per_atom": -1.944, "structure_is_from": "our own calculations"}, {"formula": "Sr7W4O19", "space_group": "C2/m", "share_of_atoms": 0.222, "formation_energy_eV_per_atom": -2.95, "structure_is_from": "the Materials Project"}, {"formula": "SrWO4", "space_group": "I4_1/a", "share_of_atoms": 0.089, "formation_energy_eV_per_atom": -2.89, "structure_is_from": "the Materials Project"}, {"formula": "W", "share_of_atoms": 0.022}], "energy_above_that_mixture_meV_per_atom": 12}, "notes_on_the_results": {"notes": ["Through its 6 to 10 O and 2 to 6 N, each Sr shares faces with 6 Sr and 8 W, and corners with 12 Sr. Through their 5 O and 1 N, W1 to W3 each share faces with 8 Sr, and corners with 6 W (W–N/O–W 168 to 179°). Through their 3 O and 3 N, W4 to W6 each share faces with 8 Sr, and corners with 6 W (W–N/O–W 168 to 177°).", "Another structure of this formula, one from our own calculations in space group Pmma, lies 8 meV per atom below the crystal. That structure has a formation energy of −2.205 eV per atom and 12.6 Å³ per atom, and is listed with 10 atoms in its primitive cell. On its own mesh of k-points, that structure's gap is zero in r²SCAN.", "No lower state came from starting with parallel spins."]}, "run_times": {"relaxation_and_ground_state": ["The learned potential PET-MAD, first guess at the structure, which DFT may not use (30 atoms): 17 s on 4 vCPUs (AMD EPYC).", "r²SCAN single point, 5 runs (30 atoms): from 25 s (24 k-points, spin-polarised) to 89 s (270 k-points) on 16 vCPUs (AMD EPYC), summing to 3.9 min.", "r²SCAN relaxation (30 atoms, 120 k-points, 6 steps): 68 s on 16 vCPUs (AMD EPYC).", "r²SCAN single point with band energies (30 atoms, 120 k-points, bands at 324 k-points): 2.6 min on 16 vCPUs (AMD EPYC).", "r²SCAN single point with density of states (30 atoms, 60 k-points, 480-point k-mesh for the density of states): 54 s on 16 vCPUs (AMD EPYC).", "r²SCAN+SOC single point with density of states (30 atoms, 60 k-points, 480-point k-mesh for the density of states): 5.6 min on 16 vCPUs (AMD EPYC).", "Together these used 3.8 vCPU-hours."]}}